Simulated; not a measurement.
{"formula": "C13H9CoNO5", "space_group": "Imma", "property": "band gap", "method": {"name": "HSE06, without phonons or spin–orbit coupling", "program": "dft", "known_error": "In our tests on 44 magnetic insulators of 3d metals, HSE06 missed the measured gap, mostly an edge of absorption, by 0.7 eV on average, and was usually too wide."}, "notes": ["Whether the gap is direct is judged in the zone of the magnetic cell, which is twice as large as the crystal's primitive cell and folds its bands.", "Excitations within a partly filled d shell can absorb light far below this gap.", "The remaining notes are on the crystal's structure and ground state.", "r²SCAN+rVV10 can choose the wrong magnetic order, or give one to a crystal that really has none."], "caution": "The crystal's structure or ground state is in some doubt; see the notes after the results.", "values": {"band_gap_eV": 3.15, "gap_type": "direct", "least_direct_gap_eV": 3.15}, "structure": {"cell": {"a": 7.025, "b": 19.338, "c": 9.093}, "sites": [["N", "4e", 0, 0.25, 0.5105], ["H", "4e", 0, 0.25, 0.9305], ["H", "8h", 0, 0.1445, 0.5115], ["H", "8h", 0, 0.1387, 0.7896], ["H", "16j", 0.1967, 0.061, 0.4544], ["Co", "4c", 0.25, 0.25, 0.25], ["C", "4e", 0, 0.25, 0.8116], ["C", "8h", 0, 0.0688, 0.0484], ["C", "8h", 0, 0.143, 0.0976], ["C", "8h", 0, 0.1891, 0.5823], ["C", "8h", 0, 0.1881, 0.7337], ["C", "16j", 0.1713, 0.034, 0.0243], ["O", "4e", 0, 0.25, 0.3639], ["O", "16j", 0.1599, 0.1714, 0.1144]], "relaxed_in": "r²SCAN+rVV10", "starting_structure": "a measured one from the Crystallography Open Database"}, "ground_state": {"method": "r²SCAN+rVV10", "program": "dft", "energy_above_hull_meV_per_atom": 253, "band_gap_eV": 1.4, "magnetic_order": "antiferromagnetic"}, "notes_on_the_results": {"notes": ["The remaining notes are on the crystal's structure and ground state.", "Its volume ends 6% smaller than in the measured structure from which it began.", "In its magnetic order, a distortion shifts atoms by up to 0.03 Å, which is averaged out in the structure that is given."]}, "run_times": {"this_property": ["HSE06 single point with band energies (116 atoms, 5 k-points, bands at 5 k-points, spin-polarised): 2.2 min on 32 vCPUs (AMD EPYC)."]}}